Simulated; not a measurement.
{"formula": "BiSbO4", "space_group": "C2/c", "property": "Mössbauer parameters", "of": {"nucleus": "121Sb"}, "method": {"name": "r²SCAN", "program": "dft", "known_error": "In our tests its isomer shifts missed 16 measured ones by 0.5 mm/s on average, and its quadrupole couplings missed 83 measured ones of various elements, three of them Sb's, by 10% in the median."}, "notes": ["The parameters are for atoms at rest. Velocities are for the γ ray of 37.13 keV. The coupling is eQVzz, for the ground level's tabulated quadrupole moment Q of −543 mb (Stone, IAEA, INDC(NDS)-0833, 2021).", "The isomer shift is against InSb, from the density at the nucleus by a straight line that is fitted to the measured shifts of 16 sites. In our tests that line put InSb itself at +0.47 mm/s, and not at zero. How well it ranks similar crystals hasn't been tested.", "Spin–orbit coupling is left out, which can move the gradients at and beside Bi and Sb. In our tests it moved some heavy elements' by next to nothing, and Bi's in Bi₂Se₃ by over half.", "The remaining notes are on the crystal's structure and ground state.", "A crystal with this formula and space group has been made, but this one began from another, predicted structure, and needn't have the same arrangement of atoms.", "With spin–orbit coupling a gap in r²SCAN is usually too narrow, so it needn't be nearer the real one than the gap without."], "values": {"sites": {"Sb": {"isomer_shift_mm_per_s": 7.53, "quadrupole_coupling_mm_per_s": 3.09, "Vzz_1e21_V_per_m2": -7.05, "asymmetry": 0.64, "Vzz_axis": "along c"}}}, "structure": {"cell": {"a": 7.124, "b": 11.054, "c": 5.034, "beta": 125.39}, "sites": [["Bi", "4e", 0, 0.1526, 0.25], ["Sb", "4e", 0, 0.5849, 0.25], ["O", "8f", 0.152, 0.2899, 0.6612], ["O", "8f", 0.2064, 0.462, 0.2172]], "relaxed_in": "r²SCAN", "starting_structure": "a calculated one from the Alexandria database"}, "ground_state": {"method": "r²SCAN", "program": "dft", "energy_above_hull_meV_per_atom": 61, "magnetic_order": "none"}, "notes_on_the_results": {"notes": ["By Löwdin's projections, Sb's valence shell holds 1.02 s and 1.77 p electrons, of which the p orbital along the axis of Vzz holds 0.60 electrons, and the two across it 0.58 each on average. These counts move charge from anions to cations, so they compare only between sites with like neighbours, and to about 0.03 electron. In our tests an imbalance of under 0.2 electron followed the gradient poorly. In a few test crystals an s electron was worth about −19 mm/s of shift, and a p electron +1.", "The remaining notes are on the crystal's structure and ground state.", "The crystal lies 61 meV per atom above another structure of this formula, a measured one (COD 1558107) in space group C2/c too but with its atoms arranged differently.", "Without spin–orbit coupling, a wide gap in r²SCAN of an oxide of Bi is typically within about 10% of the measured edge of absorption."]}, "run_times": {"this_property": ["r²SCAN single point with electric field gradients (12 atoms, 240 k-points): 13 s on 4 vCPUs (AMD EPYC).", "r²SCAN single point (12 atoms, 240 k-points): 18 s on 4 vCPUs (AMD EPYC).", "Together these used 2.1 vCPU-minutes."]}}